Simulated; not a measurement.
{"formula": "TlNpS2F", "space_group": "P2_1/m", "property": "orbital make-up of the electronic states", "method": {"name": "r²SCAN+rVV10, with Löwdin's projections of the states", "program": "our DFT code", "known_error": "In our tests on 61 crystals, our DFT code and VASP agreed within 0.05 eV on a centre and 1 point on a share nine times in ten, but another choice of orbitals often changes a share by 10 to 60% of itself, and typically moves a centre by 0.1 eV, or by 0.3 for an early metal's d and 0.7 for a metal's p."}, "notes": ["Our DFT code projects the states on free atoms' orbitals, made orthogonal by Löwdin's method, and our own script averages over energy, so counts and shares are approximate.", "A shell's centre is the mean energy of the middle 80% of its filled states, over all its element's atoms, and its marks are the means around their 10% and 90% points. Its count includes its share of the bonds, so a formally empty shell has one too.", "Energies are from the valence-band top, and states are counted down to −12 eV, or −17 for Tl 6s. A shell may have gaps between its marks, so its centre is a mean and needn't be a level. Weight in a distant band can pull a mark far out, and the centre too.", "In reality the 5f states of Np are much changed by spin–orbit coupling and by correlation, which are left out, so their figures are only a rough guide.", "The shares of the highest filled and the lowest empty state are means over any states that are degenerate with them. Those within 0.3 eV can differ, since a flatter band nearby can outweigh that state.", "The rest of the states lies in shells that aren't named, such as most elements' outer s, or in no orbital, as between the atoms. Most metals' empty p shells aren't projected on, so their neighbours' counts and shares take in part of that weight.", "The d shell of Np is wide enough to take in part of the neighbours' states, so its weight in the filled states can be too high.", "These states are calculated without spin–orbit coupling, which would split Tl 6p.", "The remaining notes are on the crystal's structure and ground state.", "A partly filled 5f shell has several states in r²SCAN, and a calculation can end in one that is up to 0.1 eV per atom above the lowest, with another gap and another ranking of the magnetic orders.", "The ground state's moments on neptunium are the spins alone, without the orbital moments that spin–orbit coupling brings. The real moments on neptunium, and their order, may be quite different, or they may vanish.", "r²SCAN+rVV10 can choose the wrong magnetic order, or give one to a crystal that really has none."], "caution": "Some of these results are doubtful; see the notes after them.", "structure": {"cell": {"a": 7.798, "b": 4.025, "c": 8.568, "beta": 106.58}, "sites": [["Tl", "2e", 0.2298, 0.25, 0.311], ["Np", "2e", 0.3186, 0.25, 0.817], ["S", "2e", 0.6499, 0.25, 0.3776], ["S", "2e", 0.6826, 0.25, 0.9648], ["F", "2e", 0.0377, 0.25, 0.7366]], "relaxed_in": "r²SCAN+rVV10", "starting_structure": "a calculated one from the Alexandria database"}, "values": {"filled_shells": {"Tl 6s": {"electrons_per_atom": 1.9, "centre_eV": -3.66, "lower_mark_eV": -5.7, "upper_mark_eV": -0.9}, "Tl 6p": {"electrons_per_atom": 0.7, "centre_eV": -3.56, "lower_mark_eV": -10.4, "upper_mark_eV": -1.1}, "Np 6d": {"electrons_per_atom": 1.9, "centre_eV": -3.53, "lower_mark_eV": -9.7, "upper_mark_eV": -1.3}, "Np 5f": {"electrons_per_atom": 3.9, "centre_eV": -0.78, "lower_mark_eV": -2.6, "upper_mark_eV": -0.2}, "S 3p": {"electrons_per_atom": 4.5, "centre_eV": -1.99, "lower_mark_eV": -3.6, "upper_mark_eV": -0.9}, "F 2p": {"electrons_per_atom": 5.4, "centre_eV": -4.96, "lower_mark_eV": -5.7, "upper_mark_eV": -3.9}}, "shares_within_0.3_eV_of_the_valence_band_top_percent": {"Np 5f": 71, "S 3p": 20, "F 2p": 2, "Tl 6s": 2, "Np 6d": 2, "Tl 6p": 1, "the rest": 1}, "shares_within_0.3_eV_of_the_conduction_band_bottom_percent": {"Np 5f": 85, "Np 6d": 6, "S 3p": 4, "Tl 6p": 1, "F 2p": 1, "the rest": 2}, "shares_of_the_highest_filled_state_percent": {"Np 5f": 56, "S 3p": 28, "Tl 6s": 8, "F 2p": 4, "Np 6d": 2, "Tl 6p": 1, "the rest": 1}, "shares_of_the_lowest_empty_state_percent": {"Np 5f": 87, "Np 6d": 5, "S 3p": 3, "Tl 6p": 2, "F 2p": 1, "the rest": 1}, "other_spins_edge_below_the_valence_band_top_eV": 0.46, "other_spins_edge_above_the_conduction_band_bottom_eV": 0.8, "top_and_bottom_have_opposite_spins": false}, "ground_state": {"method": "r²SCAN+rVV10", "program": "our DFT code", "energy_above_hull_meV_per_atom": 101, "magnetic_order": "ferromagnetic", "kind_of_order_is_decided_in_this_method": false}, "notes_on_the_results": {"notes": ["What a shell has below the lowest energy that is counted, as in the 2s bands of N, O and F, is left out, so its count can be short. That limit may run through a band here, so the marks and centres of Tl 6p may depend on it.", "The remaining notes are on the crystal's structure and ground state.", "The magnetic order is undecided, since the states that were compared may fill their orbitals differently.", "r²SCAN puts the filled 5f levels of neptunium too high and the empty ones too low, so the real gap may be much wider than r²SCAN's. The ground state leaves out spin–orbit coupling, which may narrow its gap."]}, "run_times": {"this_property": ["Our DFT code, r²SCAN+rVV10 single point with density of states (10 atoms, 72 k-points, 784-point k-mesh for the density of states, spin-polarised): 5.1 min on 16 vCPUs (Intel Xeon)."]}}